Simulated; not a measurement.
{"formula": "SrLaTiO4", "space_group": "Aem2", "property": "orbital make-up of the electronic states", "method": {"name": "r²SCAN+U (U = 1.4 eV on Ti), with Löwdin's projections of the states", "program": "our DFT code", "known_error": "In our tests on eleven compounds of Cr to Ni, VASP's U, which acts on other orbitals than our DFT code's, gave the d states 1 to 9 points more of the valence edge, in one made the lowest empty state another band's, and moved the d states' centre up by up to 0.4 eV and the anion's p down by up to 0.6 in the five where those were compared, while another choice of orbitals often changes a share by 10 to 60% of itself."}, "notes": ["Our DFT code projects the states on free atoms' orbitals, made orthogonal by Löwdin's method, and our own script averages over energy, so counts and shares are approximate.", "A shell's centre is the mean energy of the middle 80% of its filled states, over all its element's atoms, and its marks are the means around their 10% and 90% points. Its count includes its share of the bonds, so a formally empty shell has one too.", "What a shell has below the lowest energy that is counted, as in the 2s bands of N, O and F, is left out, so its count can be short.", "Energies are from the valence-band top, and states are counted down to −12 eV. A shell may have gaps between its marks, so its centre is a mean and needn't be a level. Weight in a distant band can pull a mark far out, and the centre too.", "The U lowers the filled states of the shell that it acts on and raises the empty ones, so these figures depend on its size.", "The shares of the highest filled and the lowest empty state are means over any states that are degenerate with them. Those within 0.3 eV can differ, since a flatter band nearby can outweigh that state.", "The rest of the states lies in shells that aren't named, such as most elements' outer s, or in no orbital, as between the atoms. Most metals' empty p shells aren't projected on, so their neighbours' counts and shares take in part of that weight.", "The empty d shell of Sr is projected on for the shares, and not for the counts.", "The d shells of Sr and La are wide enough to take in part of the neighbours' states, so their weight in the filled states can be too high.", "The f shell of La is empty in the free atom, so its count is mixed in from other states, and its weight in the filled states depends much on the projection.", "r²SCAN puts the empty f levels of La too low, so their share of the lowest empty states can be too high.", "The remaining notes are on the crystal's structure and ground state.", "r²SCAN+U can choose the wrong magnetic order, or give one to a crystal that really has none.", "A U can give moments to a compound with one d electron that really has none, as it does the metal SrVO₃, and VO₂, whose ions really pair.", "With a U, an order of the d orbitals can distort a crystal far more than it really does."], "caution": "The crystal's structure or ground state is in some doubt; see the notes after the results.", "values": {"filled_shells": {"La 5d": {"electrons_per_atom": 1.2, "centre_eV": -5.24, "lower_mark_eV": -6.5, "upper_mark_eV": -3.9}, "La 4f": {"electrons_per_atom": 0.2, "centre_eV": -4.38, "lower_mark_eV": -5.9, "upper_mark_eV": -1.8}, "Ti 3d": {"electrons_per_atom": 2.2, "centre_eV": -3.85, "lower_mark_eV": -6.6, "upper_mark_eV": -0.1}, "O 2p": {"electrons_per_atom": 5.0, "centre_eV": -4.89, "lower_mark_eV": -6.4, "upper_mark_eV": -3.7}}, "shares_within_0.3_eV_of_the_valence_band_top_percent": {"Ti 3d": 77, "O 2p": 15, "La 4f": 3, "La 5d": 3, "Sr 4d": 2, "the rest": 2}, "shares_within_0.3_eV_of_the_conduction_band_bottom_percent": {"Ti 3d": 44, "La 5d": 29, "La 4f": 12, "Sr 4d": 10, "O 2p": 4, "the rest": 2}, "shares_of_the_highest_filled_state_percent": {"Ti 3d": 76, "O 2p": 17, "La 4f": 4, "La 5d": 2, "Sr 4d": 1, "the rest": 1}, "shares_of_the_lowest_empty_state_percent": {"Ti 3d": 57, "La 5d": 25, "Sr 4d": 9, "La 4f": 7, "O 2p": 1, "the rest": 1}, "other_spins_edge_below_the_valence_band_top_eV": 3.42, "other_spins_edge_above_the_conduction_band_bottom_eV": 0.12, "top_and_bottom_have_opposite_spins": false}, "structure": {"cell": {"a": 5.548, "b": 5.655, "c": 12.525}, "sites": [["Sr", "4c", 0.2402, 0.25, 0], ["La", "4c", 0.2665, 0.25, 0.2854], ["Ti", "4c", 0.2514, 0.25, 0.64], ["O", "4a", 0, 0, 0.159], ["O", "4b", 0.5, 0, 0.1357], ["O", "4c", 0.225, 0.25, 0.4701], ["O", "4c", 0.2918, 0.25, 0.8093]], "relaxed_in": "r²SCAN+U (U = 1.4 eV on Ti)", "starting_structure": "a calculated one from the Alexandria database"}, "ground_state": {"method": "r²SCAN+U", "program": "our DFT code", "energy_above_hull_meV_per_atom": 18, "magnetic_order": "ferromagnetic", "kind_of_order_is_decided_in_this_method": false}, "notes_on_the_results": {"notes": ["The remaining notes are on the crystal's structure and ground state.", "The crystal's relaxation began in space group I4mm with 7 atoms in the primitive cell, and didn't keep that symmetry.", "The lowest calculated mixture of competing phases rests on the fitted energy of Ti, with which that metal's compounds are usually off by 0.1 eV for each of its atoms, and seldom by over 0.3. Alloys and other metal-rich compounds of Ti are left out in r²SCAN+U, and one of them might lower the mixture.", "The magnetic order is undecided, since an order that lay near or below parallel spins in rougher runs has no final run on this structure.", "The electrons with a U may settle in several states, and this is the lowest that a search found in this cell."]}, "run_times": {"this_property": ["Our DFT code, r²SCAN+U single point with density of states, 2 runs (28 atoms, 6×6×6 k-mesh, 11×11×11 k-mesh for the density of states, spin-polarised): 9.2 to 9.3 min each on 16 vCPUs (AMD EPYC).", "Of these, the runs added for the analysis of the shells (methods run: r²SCAN+U) used 2.5 vCPU-hours.", "Of these, the runs added for the analysis of the band edges (methods run: r²SCAN+U) used 2.5 vCPU-hours.", "A calculation may also rest on runs that weren't added for it."]}}